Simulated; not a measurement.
{"formula": "Se", "space_group": "P3_121", "property": "Seebeck coefficient against doping and temperature", "of": {"carriers": "electrons"}, "method": {"name": "Boltzmann equation at a constant relaxation time, on HSE06's bands with spin–orbit coupling, as our own script fitted them to its levels and r²SCAN's", "program": "The DFT code and BoltzTraP2 26.3.1"}, "notes": ["BoltzTraP2 interpolated the bands from 618 k-points that symmetry leaves distinct, and misses further points near the edges by about 1 meV.", "Each mass is that of one parabolic band with as many electrons and the same conductivity or Seebeck coefficient.", "The values without an axis are for grains of all orientations side by side.", "While one sign of carrier conducts, the coefficient depends on how the relaxation time changes with energy, and not on its length. The second set of values has scattering in proportion to the density of states, which in doped crystals missed measurements by more, nearly always falling short, and sometimes had the wrong sign.", "Doping only moves the Fermi level in the static crystal's bands, which is crude at 10²¹ per cm³. Phonon drag and polarons are left out, and whether the crystal can be so doped or so heated isn't calculated."], "caution": "Some of these results are doubtful; see the notes after them.", "values": {"net_doping_per_cm3": [1e+18, 1e+19, 1e+20, 1e+21], "seebeck_coefficient_microvolt_per_K": {"300 K": [-378, -191, -64, -48], "600 K": [-482, -289, -135, -95], "900 K": [-576, -381, -214, -133]}, "seebeck_coefficient_with_scattering_by_density_of_states_microvolt_per_K": {"300 K": [-324, -141, -21, 26], "600 K": [-411, -217, -52, 41], "900 K": [-474, -278, -98, 25]}, "seebeck_coefficient_by_axis_microvolt_per_K": {"a": {"300 K": [-375, -187, -60, -49], "600 K": [-477, -284, -131, -96], "900 K": [-572, -377, -211, -134]}, "c": {"300 K": [-382, -194, -66, -48], "600 K": [-487, -293, -138, -94], "900 K": [-580, -385, -216, -132]}}, "conductivity_over_relaxation_time_1e18_per_ohm_m_s": {"300 K": [0.11, 1.1, 8.8, 43], "600 K": [0.095, 0.93, 7.8, 41], "900 K": [0.073, 0.72, 6.3, 38]}, "conductivity_over_relaxation_time_by_axis_1e18_per_ohm_m_s": {"a": {"300 K": [0.078, 0.76, 5.9, 29], "600 K": [0.066, 0.64, 5.2, 27], "900 K": [0.049, 0.49, 4.2, 25]}, "c": {"300 K": [0.17, 1.7, 15, 73], "600 K": [0.15, 1.5, 13, 70], "900 K": [0.12, 1.2, 11, 64]}}, "undoped_seebeck_coefficient_microvolt_per_K": {"900 K": -69}, "undoped_seebeck_coefficient_with_scattering_by_density_of_states_microvolt_per_K": {"900 K": -736}, "undoped_seebeck_coefficient_by_axis_microvolt_per_K": {"a": {"900 K": -71}, "c": {"900 K": -67}}, "undoped_conductivity_over_relaxation_time_1e18_per_ohm_m_s": {"900 K": 0.0011}, "undoped_conductivity_over_relaxation_time_by_axis_1e18_per_ohm_m_s": {"a": {"900 K": 0.00074}, "c": {"900 K": 0.0018}}, "undoped_carriers_of_each_sign_per_cm3": {"900 K": 8500000000000000.0}, "fermi_level_above_the_conduction_band_bottom_eV": {"300 K": [-0.05, 0.02, 0.16, 0.4], "600 K": [-0.16, -0.03, 0.13, 0.37], "900 K": [-0.31, -0.13, 0.08, 0.33]}, "conductivity_mass_in_electron_masses": {"300 K": [0.26, 0.26, 0.32, 0.65], "600 K": [0.3, 0.3, 0.36, 0.69], "900 K": [0.38, 0.39, 0.45, 0.75]}, "seebeck_mass_in_electron_masses": {"300 K": [0.41, 0.41, 0.47, 1.6], "600 K": [0.46, 0.47, 0.57, 1.7], "900 K": [0.63, 0.65, 0.78, 1.7]}, "highest_power_factor_over_relaxation_time_1e10_W_per_m_K2_s": {"300 K": 10, "600 K": 37, "900 K": 66}, "doping_at_that_power_factor_per_cm3": {"300 K": 1e+21, "600 K": 1e+21, "900 K": 1e+21}, "seebeck_coefficient_at_that_power_factor_microvolt_per_K": {"300 K": -48, "600 K": -95, "900 K": -133}, "with_a_coefficient_of_at_least_100_microvolt_per_K": {"highest_power_factor_over_relaxation_time_1e10_W_per_m_K2_s": {"300 K": 4.2, "600 K": 24}, "doping_at_that_power_factor_per_cm3": {"300 K": 2e+19, "600 K": 4e+20}, "seebeck_coefficient_at_that_power_factor_microvolt_per_K": {"300 K": -132, "600 K": -100}}, "gap_of_these_bands_eV": 1.54}, "structure": {"cell": {"a": 4.299, "c": 5.036}, "sites": [["Se", "3a", 0.2282, 0, "1/3"]], "relaxed_in": "r²SCAN+rVV10", "starting_structure": "a measured one from the Crystallography Open Database"}, "ground_state": {"method": "r²SCAN+rVV10", "program": "dft", "energy_above_hull_meV_per_atom": 0, "magnetic_order": "none"}, "notes_on_the_results": {"notes": ["The bands are r²SCAN's, corrected by a fit to HSE06's own levels at 64 k-points. Near the edges the fit misses a point that is left out of it by about 5 meV, on average.", "The bands have a gap of 1.54 eV, against a gap of 1.06 eV in r²SCAN with spin–orbit coupling.", "Within 0.3 eV of their bottom, the conduction bands have minima at H (2 valleys) and at A (one valley, 0.28 eV higher). Valleys with a barrier of under 15 meV between them count as one.", "The undoped values hang on the gap, and the coefficient above all on the assumption that electrons and holes have the same relaxation time. At 900 K they hold only for a perfect crystal, since a real one's defects can outnumber so few carriers. At 900 K the coefficient can be tens of μV/K off, since the sums count no state over 18 kT from the Fermi level. At 300 and 600 K the gap is too wide for the sums to give them.", "The highest power factor is sought among the dopings of 10¹⁷ to 10²¹ per cm³ that give the coefficient the carriers' own sign, and leave the Fermi level within 0.5 eV of the gap. At 300, 600 and 900 K it is still rising at one of those limits. At 300 and 600 K its coefficient is under 100 μV/K in size, so the carriers' own conduction of heat would leave a poor thermoelectric.", "The remaining notes are on the crystal's structure and ground state.", "At its size, the gap in r²SCAN+rVV10 is typically 20 to 40% too narrow, by our tests, and can be under half the real one."], "on_the_method": {"known_error": "In our only tests with gaps over 1 eV in r²SCAN, on three oxides and TiCoSb, whose gaps reach 2.2 eV, it fell short of all 14 measured coefficients, typically by a third."}}, "run_times": {"this_property": ["r²SCAN single point, 2 runs (3 atoms): 6 s (135 k-points) and 7 s (486 k-points) on 4 vCPUs (AMD EPYC).", "r²SCAN single point with band energies, 5 runs (3 atoms, 135 k-points): from 5 s (bands at 32 k-points) to 8 s (bands at 106 k-points) on 4 vCPUs (AMD EPYC), summing to 33 s.", "r²SCAN+SOC single point with band energies, 7 runs (3 atoms, 135 k-points): from 9 s (bands at 41 k-points) to 33 s (bands at 132 k-points) on 4 vCPUs, summing to 2.6 min.", "r²SCAN+SOC single point with band energies (3 atoms, 135 k-points, bands at 155 k-points): 13 s on 16 vCPUs (AMD EPYC).", "Gaussian-process model of a hybrid's correction to the bands, 3 runs: 2 to 3 s each on 4 vCPUs, summing to 8 s.", "HSE06+SOC single point with band energies, 2 runs (3 atoms, 100 k-points, light settings): 51 s (bands at 27 k-points) and 69 s (bands at 20 k-points) on 16 vCPUs (AMD EPYC).", "BoltzTraP2, band interpolation and Boltzmann transport (3 atoms, 10 bands, 618 irreducible k-points): 36 s on 4 vCPUs (Intel Xeon).", "BoltzTraP2, band interpolation and search for valleys (3 atoms, 10 bands, 618 irreducible k-points): 36 s on 4 vCPUs (Intel Xeon).", "Together these used 54 vCPU-minutes."]}}